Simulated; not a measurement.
{"formula": "TiIr2Al8", "space_group": "Immm", "property": "Mössbauer parameters", "of": {"nucleus": "193Ir"}, "method": {"name": "r²SCAN", "program": "dft", "known_error": "These runs use's own PAW data, which differ from the ground state's."}, "notes": ["Spin–orbit coupling is left out, which can move the gradients at and beside Ir. In our tests it moved some heavy elements' by next to nothing, and Bi's in Bi₂Se₃ by over half."], "values": {"sites": {"Ir": {"isomer_shift_mm_per_s": 0.5, "quadrupole_splitting_mm_per_s": -2.96, "Vzz_1e21_V_per_m2": -19.0, "asymmetry": 0.26, "Vzz_axis": "along b"}}}, "structure": {"cell": {"a": 3.929, "b": 7.545, "c": 11.377}, "sites": [["Ti", "2a", 0, 0, 0], ["Ir", "4i", 0, 0, 0.3007], ["Al", "4h", 0, 0.1906, 0.5], ["Al", "4j", 0.5, 0, 0.1572], ["Al", "8l", 0, 0.2754, 0.1595]], "relaxed_in": "r²SCAN", "starting_structure": "a calculated one from the Alexandria database"}, "ground_state": {"method": "r²SCAN", "program": "dft", "energy_above_hull_meV_per_atom": 24, "magnetic_order": "none"}, "notes_on_the_results": {"notes": ["The parameters are for atoms at rest. Velocities are for the γ ray of 73 keV. The splitting has the sign of eQVzz, for the ground level's tabulated quadrupole moment Q of +751 mb (Stone, IAEA, INDC(NDS)-0833, 2021).", "By Löwdin's projections in the DFT code, Ir's d orbitals hold 8.18 electrons, and dxy + dx²−y² − (dxz + dyz)/2 − dz² is −0.01, with z along the axis of Vzz. These counts move charge from anions to cations, so they compare only between sites with like neighbours, and to about 0.03 electron. A positive imbalance makes Vzz more positive, but uneven p orbitals, which aren't counted, often outweigh it.", "The isomer shift is against Ir metal, from the density at the nucleus by a straight line that is fitted to the measured shifts of 7 sites. So few sites make the known error itself unsure, and five of them are complex ions, which we calculated in salts of our own choice."]}, "run_times": {"this_property": ["r²SCAN single point with electric field gradients (11 atoms, 1,152 k-points): 62 s on 4 vCPUs (Intel Xeon).", "r²SCAN single point with electric field gradients on a coarser k-mesh as a check (11 atoms, 540 k-points): 18 s on 4 vCPUs (Intel Xeon).", "r²SCAN single point (11 atoms, 540 k-points): 22 s on 4 vCPUs (AMD EPYC).", "Together these used 6.8 vCPU-minutes."]}}